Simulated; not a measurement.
{"formula": "Ba2US6", "space_group": "P4_2/nmc", "property": "Bader charges", "method": {"name": "r²SCAN+rVV10, with Bader's analysis of the density", "program": "our DFT code", "known_error": "In our tests on over 100 crystals, our DFT code's and VASP's mean charges of an element differed by 0.01 e in the median, and by about 0.3 e at most, in perchlorates, where our DFT code's match a calculation with all the electrons."}, "notes": ["Sites are numbered by element in the order of the structure's list, and are given only where an element's atoms differ by 0.05 e or more.", "A Bader charge is not an oxidation state: in a salt it's usually smaller, and in an alloy it also counts how the atoms share the space.", "Our own script averages the atoms' charges, and gives any maximum of the density on a bond between two like atoms of a non-metal or metalloid to those atoms.", "The values leave out spin–orbit coupling.", "The remaining notes are on the crystal's structure and ground state.", "A partly filled 5f shell has several states in r²SCAN, and a calculation can end in one that is up to 0.1 eV per atom above the lowest, with another gap and another ranking of the magnetic orders.", "The ground state's moments on uranium are the spins alone, without the orbital moments that spin–orbit coupling brings. The real moments on uranium, and their order, may be quite different, or they may vanish.", "r²SCAN puts the filled 5f levels of uranium too high and the empty ones too low, so the real gap may be much wider than r²SCAN's.", "With spin–orbit coupling a gap in r²SCAN+rVV10 is usually too narrow, so it needn't be nearer the real one than the gap without.", "r²SCAN+rVV10 can choose the wrong magnetic order, or give one to a crystal that really has none."], "caution": "The crystal's structure or ground state is in some doubt; see the notes after the results.", "values": {"mean_charges_e": {"Ba": 1.5, "U": 2.09, "S": -0.85}, "charges_of_unlike_sites_e": {"S1": -1.24, "S2": -0.66}, "mean_basin_volumes_Å3": {"Ba": 26.1, "U": 18.4, "S": 27.1}}, "structure": {"origin_choice": 2, "cell": {"a": 5.444, "c": 15.74}, "sites": [["Ba", "4c", 0.75, 0.25, 0.116], ["U", "2a", 0.75, 0.25, 0.75], ["S", "4d", 0.25, 0.25, 0.2274], ["S", "8g", 0.25, 0.559, 0.4166]], "relaxed_in": "r²SCAN+rVV10", "starting_structure": "a measured one from the Crystallography Open Database"}, "ground_state": {"method": "r²SCAN+rVV10", "program": "our DFT code", "energy_above_hull_meV_per_atom": 0, "magnetic_order": "ferromagnetic", "kind_of_order_is_decided_in_this_method": false}, "notes_on_the_results": {"notes": ["The remaining notes are on the crystal's structure and ground state.", "The magnetic order is undecided, since the lowest states are too close to rank with confidence.", "A distortion to a lower symmetry strains the crystal by up to 0.5% and shifts atoms by up to 0.02 Å, which is averaged out in the structure that is given."]}, "run_times": {"this_property": ["Our DFT code, r²SCAN+rVV10 single point with Bader charges (18 atoms, 100 k-points, spin-polarised): 55 s on 16 vCPUs (AMD EPYC)."]}}